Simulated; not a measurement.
{"formula": "Ba2HfSe4", "space_group": "P2_1/m", "property": "band gap", "method": {"name": "HSE06, without phonons or spin–orbit coupling, but for the values that name the coupling", "program": "dft", "known_error": "In our tests on 150 semiconductors to which it gave 1 to 4 eV, HSE06 missed the measured gap by 0.3 eV on average, and was up to about 1 eV too narrow in ionic ones."}, "notes": ["The change that spin–orbit coupling makes to the gap is from HSE06 made self-consistent with it.", "Coordinates of k are in the reciprocal axes of the conventional cell."], "caution": "The crystal's structure or ground state is in some doubt; see the notes after the results.", "values": {"band_gap_eV": 2.89, "gap_type": "direct", "valence_top_at": "zone-boundary point k = (0.5, 0, 0)", "conduction_bottom_at": "zone-boundary point k = (0.5, 0, 0)", "least_direct_gap_eV": 2.89, "band_gap_with_spin_orbit_eV": 2.87, "least_direct_gap_with_spin_orbit_eV": 2.87}, "structure": {"cell": {"a": 7.367, "b": 7.2, "c": 9.176, "beta": 108.83}, "sites": [["Ba", "2e", 0.212, 0.25, 0.0484], ["Ba", "2e", 0.2752, 0.25, 0.5697], ["Hf", "2e", 0.7747, 0.25, 0.2019], ["Se", "2e", 0.5729, 0.25, 0.3737], ["Se", "2e", 0.5978, 0.25, 0.9204], ["Se", "4f", -0.0067, 0.0111, 0.7336]], "relaxed_in": "r²SCAN+rVV10", "starting_structure": "a calculated one from the Alexandria database"}, "ground_state": {"method": "r²SCAN+rVV10", "program": "dft", "energy_above_hull_meV_per_atom": 86, "band_gap_eV": 2.43, "band_gap_with_spin_orbit_eV": 2.41, "magnetic_order": "none"}, "notes_on_the_results": {"notes": ["The remaining notes are on the crystal's structure and ground state.", "Another structure of this formula, one built by analogy with a form of Ba₂HfS₄, in space group I4/mmm, lies 46 meV per atom below the crystal."]}, "run_times": {"this_property": ["HSE06 single point with band energies, 2 runs (14 atoms): 27 s (12 k-points, bands at 2 k-points) and 40 s (24 k-points, bands at 3 k-points) on 16 vCPUs (Intel Xeon).", "HSE06+SOC single point with band energies (14 atoms, 12 k-points, bands at 2 k-points): 1.8 min on 32 vCPUs (Intel Xeon).", "Together these used 75 vCPU-minutes."]}}